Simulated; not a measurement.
{"formula": "C11H15N3O2", "space_group": "C2/c", "property": "effective masses", "method": {"name": "r²SCAN+rVV10 without spin–orbit coupling or phonons, as the bare bands' conductivity masses, averaged over each edge's carriers at 300 K", "program": "The DFT code and BoltzTraP2 26.3.1", "known_error": "We have no test on crystals of molecules or on bands as narrow as its electrons', whose masses depend strongly on the functional, and whose real carriers often hop as small polarons."}, "notes": ["A carrier's mass is the harmonic mean over directions.", "The distance to the next band is the least at one k-point, among the states within 0.1 eV of the edge.", "Values are capped at 50 mₑ. A heavier mass is only rough, and the interpolation's noise can make it far too light.", "The remaining notes are on the crystal's structure and ground state.", "In a crystal of molecules, the gap in r²SCAN+rVV10 was typically 35 to 45% narrower than by G₀W₀ in our tests."], "structure": {"cell": {"a": 18.085, "b": 8.108, "c": 7.123, "beta": 94.2}, "sites": [["C", "4e", 0, 0.0485, 0.25], ["C", "8f", 0.0632, 0.1306, 0.2008], ["C", "8f", 0.063, 0.307, 0.2288], ["C", "8f", 0.1172, 0.0342, 0.1089], ["C", "8f", 0.1201, 0.4229, 0.7301], ["C", "8f", 0.199, 0.3319, 0.2821], ["H", "4e", 0, 0.9141, 0.25], ["H", "8f", 0.072, 0.3859, 0.6387], ["H", "8f", 0.1082, 0.1006, 0.6226], ["H", "8f", 0.1153, 0.3709, 0.8705], ["H", "8f", 0.1707, 0.3751, 0.676], ["H", "8f", 0.1949, 0.2101, 0.345], ["H", "8f", 0.2273, 0.4153, 0.3843], ["H", "8f", 0.2315, 0.3233, 0.1594], ["O", "8f", 0.1662, 0.0854, 0.0144], ["N", "4e", 0, 0.3883, 0.25], ["N", "8f", 0.1253, 0.3982, 0.2337]], "relaxed_in": "r²SCAN+rVV10", "starting_structure": "a measured one from the Crystallography Open Database"}, "values": {"electron_mass_mₑ": 4.0, "electron_masses_by_direction_mₑ": {"along c": 1.4, "normal to the bc plane": "over 50", "along b": "over 50"}, "electron_density_of_states_mass_mₑ": 8.2, "effective_density_of_conduction_states_at_300_K_per_cm3": 5.9e+20, "conduction_bottom_at": "Γ", "distance_to_the_next_conduction_band_eV": 0.33, "hole_mass_mₑ": 2.6, "hole_masses_by_direction_mₑ": {"at 7° from the normal to the bc plane": 1.9, "along b": 3.0, "at 7° from c": 3.6}, "hole_density_of_states_mass_mₑ": 2.4, "effective_density_of_valence_states_at_300_K_per_cm3": 9.6e+19, "valence_top_at": "Γ", "distance_to_the_next_valence_band_eV": 0.2}, "ground_state": {"method": "r²SCAN+rVV10", "program": "dft", "energy_above_hull_meV_per_atom": 205, "magnetic_order": "none"}, "notes_on_the_results": {"notes": ["Electrons, whose edge lies at Γ: 1.35 mₑ along c, 87 normal to the bc plane and 200 along b, with a harmonic mean of 3.97. Their density-of-states mass, with all bands and valleys, is 8.18 mₑ. At the edge's own wavevector, the next band lies 0.42 eV higher. Among the states within 0.1 eV of the edge, that vertical distance falls to about 0.33 eV.", "The remaining notes are on the crystal's structure and ground state.", "Its volume ends 7% smaller than in the measured structure from which it began. The calculation leaves out thermal and zero-point expansion."]}, "run_times": {"this_property": ["r²SCAN+rVV10 single point with band energies, 5 runs (62 atoms, 24 k-points): from 10 s (bands at 1 k-point) to 86 s (bands at 320 k-points) on 16 vCPUs (Intel Xeon), summing to 3.7 min.", "BoltzTraP2, band interpolation and Boltzmann transport (62 atoms, 6 bands, 252 irreducible k-points): 3 s on 4 vCPUs (AMD EPYC).", "Together these used 60 vCPU-minutes."]}}